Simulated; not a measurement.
{"formula": "MgMn2Br6", "space_group": "C2/m", "property": "band gap and magnetic moments under pressure", "method": {"name": "r²SCAN+U+rVV10 (U = 1.7 eV on Mn), from cells of slightly less and more volume with the shape and atoms relaxed, at 0 K", "program": "dft", "known_error": "In our tests of r²SCAN on nine mostly stiff crystals without moments, the gap's dE/d ln V was on average 1.0 eV from the measured one and its dE/dP 7 meV per GPa, though a soft crystal's error per GPa can be many times that, and those tests say nothing of a magnet's slopes."}, "notes": ["Its molecules, chains or layers are only weakly bound to one another, so the modulus, and any slope per GPa, is rough.", "The remaining notes are on the crystal's structure and ground state.", "In our tests on five chlorides and bromides, the gap in r²SCAN with a U was up to 1.5 eV too narrow.", "r²SCAN+U+rVV10 can choose the wrong magnetic order, or give one to a crystal that really has none."], "values": {"gap_slope_with_pressure_meV_per_GPa": -72.1, "gap_slope_with_log_volume_eV": 1.39, "least_direct_gap_slope_with_log_volume_eV": 1.29, "log_moment_slope_with_log_volume": 0.01, "hydrostatic_bulk_modulus_GPa": 19.2}, "structure": {"cell": {"a": 16.757, "b": 3.85, "c": 7.688, "beta": 103.1}, "sites": [["Mg", "2a", 0, 0, 0], ["Mn", "4i", 0.3337, 0, 0.6672], ["Br", "4i", 0.1638, 0, 0.0865], ["Br", "4i", 0.1684, 0, 0.5789], ["Br", "4i", 0.4987, 0, 0.7576]], "relaxed_in": "r²SCAN+U+rVV10 (U = 1.7 eV on Mn)", "starting_structure": "a calculated one from the Alexandria database"}, "ground_state": {"method": "r²SCAN+U+rVV10", "program": "dft", "energy_above_hull_meV_per_atom": 0, "band_gap_eV": 3.67, "magnetic_order": "antiferromagnetic"}, "notes_on_the_results": {"notes": ["With 2% less and more volume (steps of 0.02 in ln V), and the shape and atoms relaxed, in the same magnetic order, the pressure changes by +0.43 and −0.34 GPa, which is a bulk modulus of 19.2 GPa. Each 1% of volume changes a by 0.43%, b by 0.17% and c by 0.50%, and the angles too.", "The r²SCAN+U+rVV10 gap changes by −28 meV when squeezed and by +27 meV when stretched, so dE/d ln V is 1.39 eV and dE/dP is −72.1 meV per GPa.", "The least direct gap changes by −26 meV when squeezed and by +26 meV when stretched, so its dE/d ln V is 1.29 eV and its dE/dP is −67.3 meV per GPa.", "The integral of the spin density's size, which is 1.11 μB per atom, changes by −0.02% when squeezed and by +0.02% when stretched, so d ln m/d ln V is 0.01."]}, "run_times": {"this_property": ["r²SCAN+U+rVV10 relaxation in a fixed cell, 9 runs (18 atoms, 80 k-points, spin-polarised): from 21 s (2 steps) to 80 s (3 steps) on 16 vCPUs (Intel Xeon), summing to 5.4 min.", "r²SCAN+U+rVV10 single point with band energies, 3 runs (18 atoms, 80 k-points, bands at 34 k-points, spin-polarised): 27 to 36 s each on 16 vCPUs (Intel Xeon), summing to 91 s.", "Together these used 1.8 vCPU-hours."]}}